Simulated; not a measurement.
{"formula": "Nb2(PO4)3", "space_group": "C2/c", "property": "vacancy", "of": {"defect": "Nb vacancy", "charge": 0}, "method": {"name": "r²SCAN supercell, relaxed in a fixed cell", "program": "dft", "known_error": "In 25 pure metals the vacancy's energy was 0.3 eV from the measured one on average and up to 1.1 eV off; no alloy or metallic compound was checked, and of magnetic compounds only two oxides, whose O vacancies were 0.3 and 0.9 eV too high."}, "notes": ["It is in a ferromagnetic supercell of 102 atoms that repeats every 9.0 Å.", "In the compound the chemical potential of Nb is at most its element's, and wherever it is lower, the vacancy costs less by as much.", "The remaining notes are on the crystal's structure and ground state.", "Without a U, r²SCAN can turn an insulating oxide or halide with moments into a metal.", "r²SCAN can give a metal moments that are too large, or that the real one lacks, and can choose the wrong order."], "caution": "Some of these results are doubtful; see the notes after them.", "values": {"formation_energy_with_its_atom_put_in_its_element_eV": 6.97, "the_same_with_no_atom_moved_eV": 12.4, "element_as": "bcc Nb (space group Im-3m)", "change_of_net_moment_muB": null}, "structure": {"cell": {"a": 15.166, "b": 8.751, "c": 8.925, "beta": 123.86}, "sites": [["Nb", "8f", 0.1073, 0.2491, 0.0757], ["P", "4e", 0, 0.4673, 0.25], ["P", "8f", 0.1404, 0.1114, 0.7449], ["O", "8f", 0.0465, 0.1822, 0.5738], ["O", "8f", 0.0653, 0.4318, 0.9176], ["O", "8f", 0.0768, 0.3682, 0.2331], ["O", "8f", 0.133, 0.138, 0.9064], ["O", "8f", 0.1421, 0.0625, 0.2191], ["O", "8f", 0.2429, 0.1789, 0.7789]], "relaxed_in": "r²SCAN", "starting_structure": "a measured one from the Crystallography Open Database"}, "ground_state": {"method": "r²SCAN", "program": "dft", "energy_above_hull_meV_per_atom": 0, "magnetic_order": "ferromagnetic", "kind_of_order_is_decided_in_this_method": false}, "notes_on_the_results": {"notes": ["Relaxing moves the nearest atoms: 6 O by 0.03 to 0.50 Å outwards. The distances that shorten by 0.4 Å or more, to under 3.6 Å, are 1 O–P from 4.02 to 3.38 Å, 1 O–O from 3.55 to 3.03 Å, 1 O–O from 4.10 to 3.32 Å, 2 O–O from 3.95 to 3.38 Å, 1 O–O from 3.97 to 3.53 Å and 1 O–O from 4.74 to 3.56 Å. One further O atom moves by 0.8 Å.", "It changes the crystal's net moment by −5.01 μB. The supercell loses most of its net moment, so a lone defect's effect on the moment may be very different.", "A learned potential (PET-OMat) gave DFT its first guess, and found no other low minimum by pushing the atoms around this vacancy. From the undistorted crystal, DFT reached the same energy.", "The remaining notes are on the crystal's structure and ground state.", "The crystal's relaxation began in space group R-3c with 34 atoms in the primitive cell, and didn't keep that symmetry.", "The magnetic order is undecided, since the lowest states are too close to rank with confidence.", "The ground state's Fermi level lies about 0.2 eV above a gap of about 3.4 eV, with 2 electrons between them for every 34 atoms."]}, "run_times": {"this_property": ["The learned potential PET-OMat, relaxations of a supercell with a vacancy (101 atoms, 1 defect position): 6.8 min on 16 vCPUs (Intel Xeon).", "r²SCAN relaxation in a fixed cell, 3 runs (12 k-points, spin-polarised): from 3.8 min (101 atoms, 9 steps) to 5.2 min (102 atoms, 11 steps) on 16 vCPUs (AMD EPYC), summing to 14 min.", "r²SCAN single point, 4 runs (spin-polarised): from 16 s (34 atoms, 36 k-points) to 13 min (101 atoms, 112 k-points) on 16 vCPUs (AMD EPYC), summing to 17 min.", "Together these used 10 vCPU-hours.", "Its runs, timed or not, include those on the perfect crystal, but not any shared ones behind its element's energy."]}}